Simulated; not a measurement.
{"formula": "UMnAsN", "space_group": "P4/nmm", "property": "magnetic ground state among collinear orders", "method": {"name": "r²SCAN", "program": "dft", "known_error": "On compounds of Ce, Yb and the actinides in our tests, it told rightly whether a magnet has a net moment or is an antiferromagnet in 29 of 41, and gave moments to 30 of 43 that have no magnetic order. Its competing phases and elements may have used any of our builds. Put on one zero, their energies agreed within 0.13 meV per atom in nine of ten, but about one magnetic run in fifty ended in another state."}, "notes": ["The moments are spins alone, and a site's is that within a sphere whose radius is about 0.4 of its atom's shortest bond.", "The values with spin–orbit coupling rest on a further run, with no atom moved and the spins started along c. All the others leave it out. A small change in an actinide's spin doesn't show that the coupling matters little.", "A partly filled 5f shell has several states in r²SCAN, and a calculation can end in one that is up to 0.1 eV per atom above the lowest, with another gap and another ranking of the magnetic orders. In our tests, r²SCAN's volumes for metals with moments on uranium ran from 4% too small to 7% too large. In our tests against measurement, r²SCAN bound U₂N₃ too strongly, by 0.12 to 0.15 eV per atom, though it had UN's formation energy right.", "The moments on uranium are the spins alone, without the orbital moment, which opposes the spin and is usually as large or larger. The real moments on uranium, and their order, may be quite different, and in many such metals they vanish.", "The fillings of the 5f orbitals in these states weren't compared, so some of the difference between them may not be a coupling of the spins.", "Plain r²SCAN's moments in the antiferromagnetic metals that we tested were about right where the measured ones are large, but 1 to 2 μB too high where those are about 2 μB or less. Plain r²SCAN also gives moments, small or large, to many metals that have no magnetic order.", "DFT can miss strong correlation in the 5f bands of uranium, so the real states at the Fermi level may be quite different."], "caution": "Some of these results are doubtful; see the notes after them.", "structure": {"origin_choice": 2, "cell": {"a": 3.946, "c": 8.819}, "sites": [["U", "2c", 0.25, 0.25, 0.3717], ["Mn", "2a", 0.75, 0.25, 0], ["As", "2c", 0.25, 0.25, 0.8232], ["N", "2b", 0.75, 0.25, 0.5]], "relaxed_in": "r²SCAN", "starting_structure": "a guess, made by putting other elements into a known structure and scaling its cell"}, "values": {"magnetic_order": "antiferromagnetic", "kind_of_order_is_decided_in_this_method": true, "net_moment_μB_per_formula_unit": 0.0, "site_moments_μB": {"U": [1.58, -1.58], "Mn": [3.73, -3.73], "N": [0.14, -0.14]}, "with_spin_orbit": {"sizes_of_spin_moments_μB": {"U": 1.41, "Mn": 3.72}}, "without_it_on_the_same_k_points": {"sizes_of_spin_moments_μB": {"U": 1.58, "Mn": 3.73}}, "list_of_orders": [{"order": "the ground state's order (spins opposed in all of the Mn–Mn pairs at 2.75 Å, none of the U–U pairs at 3.60 Å, half of the Mn–U pairs at 5.81 Å and all of the U–U pairs at 6.87 Å)", "energy_meV_per_magnetic_atom": -99}, {"order": "spins opposed in all of the Mn–Mn pairs at 2.75 Å, none of the U–U pairs at 3.60 Å, half of the Mn–U pairs at 5.81 Å and none of the U–U pairs at 6.87 Å", "energy_meV_per_magnetic_atom": -91}, {"order": "spins opposed in all of the Mn–Mn pairs at 2.75 Å, all of the U–U pairs at 3.60 Å, half of the Mn–U pairs at 5.81 Å and all of the U–U pairs at 6.87 Å", "energy_meV_per_magnetic_atom": -63}, {"order": "parallel spins", "energy_meV_per_magnetic_atom": 0}]}, "ground_state": {"method": "r²SCAN", "program": "dft", "energy_above_hull_meV_per_atom": 0}, "notes_on_the_results": {"notes": ["By their coarse meshes of k-points, the list's energies can be several meV off.", "Spins are opposed in all of the Mn–Mn pairs at 2.79 Å and in none of the U–U pairs at 3.59 Å.", "This is the lowest state found from 13 collinear starts. The list's distances and energies, per U or Mn atom, are from rougher runs with fewer k-points, on the structure relaxed from parallel spins. With the two compared states relaxed and with the full k-points, this state lies 135 meV per U or Mn atom below parallel spins. The list leaves out further states, from −54 up.", "In its magnetic order, a distortion strains the crystal by up to 0.6% and shifts atoms by up to 0.02 Å, which is averaged out in the structure that is given. Before that averaging, U has 4 N (2 at 2.26 and 2 at 2.29 Å).", "Spin–orbit coupling takes the ground state's density of states at the Fermi level from 0.46 to 0.24 per eV per atom."]}}